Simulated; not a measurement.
{"formula": "Ca3Al2N4", "space_group": "C2/c", "property": "band gap under pressure", "method": {"name": "r²SCAN, from cells of slightly less and more volume with the shape and atoms relaxed, at 0 K", "program": "dft", "known_error": "In our tests of r²SCAN on nine mostly stiff crystals without moments, the gap's dE/d ln V was on average 1.0 eV from the measured one and its dE/dP 7 meV per GPa, though a soft crystal's error per GPa can be many times that."}, "notes": ["The remaining notes are on the crystal's structure and ground state.", "The gap in r²SCAN is typically 20 to 30% too narrow, by our tests."], "caution": "Some of these results are doubtful; see the notes after them.", "values": {"gap_slope_with_pressure_meV_per_GPa": -0.1, "gap_slope_with_log_volume_eV": 0.01, "least_direct_gap_slope_with_log_volume_eV": 0.01, "hydrostatic_bulk_modulus_GPa": 120}, "structure": {"cell": {"a": 10.553, "b": 8.23, "c": 5.495, "beta": 92.14}, "sites": [["Ca", "4e", 0, 0.1014, 0.25], ["Ca", "8f", 0.1157, 0.362, 0.546], ["Al", "8f", 0.2047, 0.1187, 0.912], ["N", "8f", 0.1221, 0.319, 0.0194], ["N", "8f", 0.1632, 0.0734, 0.5817]], "relaxed_in": "r²SCAN", "starting_structure": "a measured one from the Crystallography Open Database"}, "ground_state": {"method": "r²SCAN", "program": "dft", "energy_above_hull_meV_per_atom": 0, "band_gap_eV": 2.96, "magnetic_order": "none"}, "notes_on_the_results": {"notes": ["With 2% less and more volume (steps of 0.02 in ln V), and the shape and atoms relaxed, the pressure changes by +2.52 and −2.30 GPa, which is a bulk modulus of 120 GPa. Each 1% of volume changes a by 0.29%, b by 0.34% and c by 0.38%, and the angles too.", "The r²SCAN gap changes by 0 meV when squeezed and by 0 meV when stretched, so dE/d ln V is 0.01 eV and dE/dP is −0.1 meV per GPa.", "The gap stays direct, so the least direct gap has nearly the same slope.", "A slope of under 1 eV in the volume is within the method's error, so even its sign is unsure."]}, "run_times": {"this_property": ["r²SCAN relaxation in a fixed cell, 7 runs (18 atoms, 180 k-points): from 8 s (2 steps) to 19 s (5 steps) on 16 vCPUs (AMD EPYC), summing to 98 s.", "r²SCAN single point with band energies, 3 runs (18 atoms, bands at 58 k-points): from 6 s to 8 s (both of those: 48 k-points) on 16 vCPUs (AMD EPYC), summing to 21 s.", "Together these used 32 vCPU-minutes."]}}